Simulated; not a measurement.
{"formula": "SrGdAgSe2S", "space_group": "Cmcm", "property": "relaxed structure and formation energy", "method": {"name": "r²SCAN+rVV10", "program": "dft"}, "notes": ["A learned potential took the relaxation's first steps, and DFT finished it. No distortion of lower symmetry was looked for, except any that an order of spins or orbitals brings, so the crystal may be unstable against one.", "The hull is built from a list of measured and predicted phases of these elements, in the same method. Most of those were relaxed by a learned potential and then loosely by DFT, which in a few left the potential's cell as it was.", "In our tests the cohesive energies of 22 transition metals missed by 0.4 eV per atom on average, and a compound carries its elements' errors in proportion.", "Our list of phases has no other structure of this formula, so none was compared.", "Its gap is called direct or indirect in the zone of the magnetic cell, which is twice as large as the crystal's primitive cell and folds its bands.", "The gap in r²SCAN+rVV10 is typically 20 to 30% too narrow, by our tests.", "r²SCAN+rVV10 can choose the wrong magnetic order, or give one to a crystal that really has none."], "structure": {"cell": {"a": 4.16, "b": 13.578, "c": 10.404}, "sites": [["Ag", "4c", 0, 0.4757, 0.25], ["Sr", "4c", 0, 0.7429, 0.25], ["Gd", "4a", 0, 0, 0], ["Se", "8f", 0, 0.3554, 0.0556], ["S", "4c", 0, 0.0836, 0.25]], "relaxed_in": "r²SCAN+rVV10", "before_relaxation": {"source": "a calculated one from the Open Quantum Materials Database", "space_group": "Cmcm", "cell": {"a": 4.173, "b": 13.756, "c": 10.471}, "sites": [["Ag", "4c", 0, 0.4755, 0.25], ["Sr", "4c", 0, 0.7418, 0.25], ["Gd", "4a", 0, 0, 0], ["Se", "8f", 0, 0.3557, 0.0553], ["S", "4c", 0, 0.0836, 0.25]]}}, "values": {"formation_energy_eV_per_atom": -1.79, "energy_above_hull_meV_per_atom": 7, "cohesive_energy_eV_per_atom": 4.77, "band_gap_eV": 1.81, "gap_is_direct": false, "least_direct_gap_eV": 2.17, "density_g_per_cm3": 6.14, "volume_Å3_per_atom": 24.48, "magnetic_order": "antiferromagnetic", "kind_of_order_is_decided_in_this_method": true, "net_moment_μB_per_formula_unit": 0.0, "dimensions_of_bonding": 3, "is_polar": false, "nearest_neighbours_Å": {"Ag–S": 2.54, "Ag–Se": 2.6, "Gd–S": 2.84, "Sr–S": 3.0}, "neighbours": {"Ag": "2 S at 2.54 Å, 2 Se at 2.60 Å and 4 Gd at 3.35 Å [AgS₂Se₂ tetrahedron, angles 102 to 111°]", "Sr": "2 S at 3.00 Å and 6 Se (4 at 3.28 and 2 at 3.45 Å)", "Gd": "2 S at 2.84 Å, 4 Se at 2.92 Å and 4 Ag at 3.35 Å [GdS₂Se₄ octahedron, angles 85 to 95°]", "Se": "1 Ag at 2.60 Å, 2 Gd at 2.92 Å and 3 Sr (2 at 3.28 and 1 at 3.45 Å)", "S": "2 Ag at 2.54 Å (110° apart), 2 Gd at 2.84 Å and 2 Sr at 3.00 Å"}, "shortest_distances_of_other_pairs_Å": {"Ag–Sr": 3.63}, "lowest_mixture_of_other_formulas": [{"formula": "SrGdAgSe3", "space_group": "Pnma", "share_of_atoms": 0.333, "formation_energy_eV_per_atom": -1.744, "structure_is_from": "OQMD"}, {"formula": "Gd2S3", "space_group": "Pnma", "share_of_atoms": 0.278, "formation_energy_eV_per_atom": -2.392, "structure_is_from": "the Materials Project"}, {"formula": "SrSe", "space_group": "Fm-3m", "share_of_atoms": 0.222, "formation_energy_eV_per_atom": -2.388, "structure_is_from": "the Materials Project"}, {"formula": "Ag2Se", "space_group": "P2_12_12_1", "share_of_atoms": 0.167, "formation_energy_eV_per_atom": -0.125, "structure_is_from": "the Materials Project"}], "energy_above_that_mixture_meV_per_atom": 7}, "notes_on_the_results": {"notes": ["The lowest orders that were compared lie within 1 meV per magnetic atom of each other, so in this method the crystal would order only below about 10 K, if at all, unless other pairs of spins couple more strongly.", "Through its 2 Se and 2 S, Ag shares edges with 3 Sr and 4 Gd, and corners with 2 Ag (Ag–S–Ag 110°) and 4 Sr. Through its 6 Se and 2 S, Sr shares faces with 2 Sr, edges with 3 Ag, 4 Sr and 6 Gd, and corners with 4 Ag and 4 Gd. Through its 4 Se and 2 S, Gd shares edges with 4 Ag, 6 Sr and 2 Gd, and corners with 4 Sr and 2 Gd (Gd–S–Gd 133°).", "The formation energy is relative to fcc Ag, fcc Sr (ferromagnetic in r²SCAN+rVV10, unlike the real metal; the moments lower that metal by about 8 meV per Sr atom), ferromagnetic hcp Gd, trigonal Se and orthorhombic S₈."], "on_the_method": {"known_error": "On compounds with a large volume per atom in our tests, it missed measured formation enthalpies by 0.06 eV per atom and volumes by 1.7% on average. Its competing phases and elements may have used any of our builds. Put on one zero, their energies agreed within 0.13 meV per atom in nine of ten, but about one magnetic run in fifty ended in another state."}}, "run_times": {"relaxation_and_ground_state": ["The learned potential PET-OMat, first guess at the structure, which DFT may not use (12 atoms): 15 s on 4 vCPUs (AMD EPYC).", "r²SCAN+rVV10 single point, 4 runs (12 atoms, 48 k-points, spin-polarised): from 25 s (light settings) to 32 s on 4 vCPUs (Intel Xeon), summing to 1.8 min.", "r²SCAN+rVV10 single point, 9 runs (spin-polarised): from 18 s (24 atoms, 24 k-points, light settings) to 52 s (24 atoms, 72 k-points) on 16 vCPUs (Intel Xeon), summing to 4.1 min.", "r²SCAN+rVV10 relaxation (12 atoms, 48 k-points, spin-polarised, 5 steps): 15 s on 16 vCPUs (Intel Xeon).", "r²SCAN+rVV10 single point with band energies, 3 runs (24 atoms, 72 k-points, spin-polarised): from 68 s (bands at 29 k-points) to 96 s (bands at 68 k-points) on 16 vCPUs (Intel Xeon), summing to 3.9 min.", "Together these used 2.3 vCPU-hours."]}}